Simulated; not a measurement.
{"formula": "InAs", "space_group": "F-43m", "property": "a dopant's or impurity's charge states, levels and formation energy", "of": {"defect": "K on In's site"}, "series": ["Guests on In's site in InAs (F-43m)", "K on In's site in different crystals"], "results": {"r²SCAN+rVV10": {"method": {"name": "r²SCAN+rVV10 supercell at one k-point, searched from several starting structures in PBEsol, corrected for its size, and set against HSE06's band edges, with the energies of the states that are stable or nearly so from a larger supercell of 128 atoms at four k-points", "program": "VASP 6.6.1 for the supercells and the alignment of the band edges, and our DFT code for the host's permittivities, gap in HSE06 and competing phases, with our own scripts for the search, the relaxations and the size correction", "known_error": "As it's run here, against 16 measured levels of s and p elements on a site (12 in Si or Ge), this method was 0.09 eV off on average, or 7% of the gap (34% at worst), where guessing mid-gap is 31% off. That passed our mark. It gave no value for 2 more. For impurities of all sorts it missed our pass mark in Ge, since it lacked over a fifth of the levels and it often mistook the change from one guest to another: 29 levels were 24% of the gap off on average, and mostly too high. The tests of the method as it's run here weren't blind: the calculation, and our rules for which values count, were refined after results on those cases had been seen, though nothing was fitted to them. Formation energies were checked only for 8 interstitial 3d metals in Si, and were 0.43 eV (16%) from measured ones on average, and mostly too low.", "formation_energies": "They are VASP's, all shifted by under 0.01 eV, which is our DFT code's difference from it on single points at a charge of 0, each with its own elements. That is because VASP's PAW files here are lighter."}, "values": {"host_band_gap_in_HSE06_eV": 0.43, "stable_charges": [0], "further_charges_may_be_stable": true, "transition_levels": [], "formation_energy_with_fermi_level_at_valence_band_top_eV": {"0": 2.96, "-1": 3.9, "-2": 4.77}, "formation_energy_with_fermi_level_in_mid_gap_eV": 2.96, "growth_for_these_energies": {"favours_the_defect": "most", "chemical_potentials_from_elements_at_0_K_eV": {"K": -1.23, "In": -0.61}, "in_equilibrium_with": ["solid K₃As₇ from the Materials Project", "solid K₂In₂As₃ from the Materials Project"]}}, "bader_charges": {"method": "Bader's partition of r²SCAN+rVV10's density in our DFT code, on VASP's structures and spins, in units of e. They are usually much smaller than formal charges.", "by_the_cell's_charge": {"0": {"guest": 0.75, "atom_that_it_replaces": 0.84, "nearest_neighbours": [{"element": "In", "count": 2, "mean_charge": 0.78, "in_the_perfect_crystal": 0.84}, {"element": "As", "count": 6, "mean_charge": -0.79, "in_the_perfect_crystal": -0.84}]}}}, "second_code": {"method": "Our DFT code repeated the stable states in r²SCAN+rVV10 as single points on VASP's structures and spins, with its own PAW files and its own energies of the elements. It then searched each for a lower electronic state, with the spin free and the atoms held. The structures, the band edges, any change in a larger supercell and any hydrogen-like estimate are taken from the first calculation, so those aren't checked.", "formation_energy_from_the_elements_in_mid_gap": {"VASP_eV": 2.35, "dft_eV": 2.35, "difference_as_percent": 0.0}, "search_by_charge": {"0": "It found no state more than 0.05 eV lower."}}}, "HSE06": {"method": {"name": "HSE06 supercell at one k-point, with the atoms relaxed from where r²SCAN+rVV10 left them after a search in PBEsol, and corrected for its size, with r²SCAN+rVV10's changes of energy in a larger supercell of 128 atoms at four k-points", "program": "Our DFT code, after the semilocal runs in VASP 6.6.1, with our own scripts for the search, the relaxations and the size correction", "known_error": "As it's run here, against 18 measured levels of s and p elements on a site (13 in Si or Ge), this method was 0.08 eV off on average, or 9% of the gap (36% at worst), and mostly too high, where guessing mid-gap is 32% off. That passed our mark. For impurities of all sorts it missed our pass mark in Ge, since it lacked over a fifth of the levels and it often mistook the change from one guest to another: 30 levels were 24% of the gap off on average, and mostly too high. The tests of the method as it's run here weren't blind: the calculation, and our rules for which values count, were refined after results on those cases had been seen, though nothing was fitted to them."}, "values": {"host_band_gap_eV": 0.43, "stable_charges": [0], "further_charges_may_be_stable": true, "transition_levels": []}, "second_code": {"method": "For a random sample, VASP repeated this study in HSE06 with its own PAW files, from the same structures of r²SCAN's, which it relaxed. It shares the host's gap, the step from the supercell's k-point to the valence-band top, the permittivity and r²SCAN's changes in a larger supercell. It tried only the spins that r²SCAN had, and made no search for a lower state.", "formation_energy_from_the_elements_in_mid_gap": {"dft_eV": 2.75, "VASP_eV": 2.79, "difference_as_percent": 1.5}, "result": "Neither code has a settled deep level."}}, "DD-RSH-CAM": {"method": {"name": "DD-RSH-CAM supercell at one k-point, with the atoms relaxed from where r²SCAN+rVV10 left them after a search in PBEsol, and corrected for its size, with r²SCAN+rVV10's changes of energy in a larger supercell of 128 atoms at four k-points", "program": "Our DFT code, after the semilocal runs in VASP 6.6.1, with our own scripts for the search, the relaxations and the size correction", "known_error": "As it's run here, against 16 measured levels of s and p elements on a site (13 in Si or Ge), this method was 0.10 eV off on average, or 10% of the gap (42% at worst), and mostly too high, where guessing mid-gap is 31% off. That passed our mark. It gave no value for 2 more. For impurities of all sorts it missed our pass mark in Ge, since it lacked over a fifth of the levels and it often mistook the change from one guest to another: 30 levels were 23% of the gap off on average, and mostly too high. The tests of the method as it's run here weren't blind: the calculation, and our rules for which values count, were refined after results on those cases had been seen, though nothing was fitted to them."}, "values": {"host_band_gap_eV": 0.53, "stable_charges": [0], "further_charges_may_be_stable": true, "transition_levels": []}, "second_code": {"method": "For a random sample, VASP repeated this study in DD-RSH-CAM with its own PAW files, from the same structures of r²SCAN's, which it relaxed. It shares the host's gap, the step from the supercell's k-point to the valence-band top, the permittivity and r²SCAN's changes in a larger supercell. It tried only the spins that r²SCAN had, and made no search for a lower state.", "result": "Neither code has a settled deep level."}}}, "agreement": "The functionals r²SCAN+rVV10, HSE06 and DD-RSH-CAM agree that this defect stays neutral, with no donor or acceptor level. Further charges may be stable in each. These results aren't independent: the hybrids start from r²SCAN+rVV10's structures and spins, or from each other's, and try no other charge, and r²SCAN+rVV10 takes HSE06's band edges.", "formation_energy_from_the_elements_in_mid_gap": {"about": "The guest comes from its element at 0 K, and any atom that it replaces returns to its own, so no compound limits their chemical potentials. The Fermi level is in the middle of HSE06's gap, and each method has its own lowest charge there. The elements have r²SCAN's structures and magnetic orders in each method, but for weak moments and moves worth under 0.05 eV, and any change that r²SCAN found in a larger supercell is added in each. Unless it's noted otherwise, the r²SCAN and rev-vdW-DF2 values are VASP's, shifted by our DFT code's difference from it on single points in r²SCAN. The HSE06 value comes from the same code and supercells as its levels, with no dispersion forces. The rev-vdW-DF2 value comes from single points in VASP on r²SCAN's structures and spins, at each charge within 0.5 eV of the lowest in r²SCAN. HSE06's and rev-vdW-DF2's formation energies haven't been checked against measurements.", "r²SCAN+rVV10": {"program": "VASP, shifted towards our DFT code", "charge": 0, "energy_eV": 2.35}, "HSE06": {"program": "our DFT code", "charge": 0, "energy_eV": 2.75, "by_charge_with_fermi_level_at_valence_band_top_eV": {"0": 2.75}}, "rev-vdW-DF2": {"program": "VASP, shifted towards our DFT code", "charge": 0, "energy_eV": 1.69}, "agreement": {"on_the_sign": "they agree", "spread_eV": 1.06, "spread_as_percent_of_the_mean_size": 47}}, "explaining_quantities": {"about": "These are for the first supercell, and the charges that came out stable, except those whose energy is only an estimate. Each functional relaxes from the last one's structure, and stops once it's predicted to gain under 8 meV more (16 in r²SCAN, after its first step), so distances may be a few hundredths of an Å off its own minimum, or still the last one's. One k-point can split bonds that should be equal, by as much as 6% for a soft centre in a narrow gap, and so a splitting of that size doesn't show a real distortion. A guest's move off its site may be false too. Orbitals are Kohn–Sham ones at the supercell's one k-point, which misses the band edges, and count from that functional's own valence-band top with no correction for the cell's charge, so they aren't transition levels. The nearest atoms needn't all be bonded.", "host_band_edges_on_r²SCAN+rVV10's_structure_with_the_mean_potentials_aligned": {"r²SCAN+rVV10": {"valence_band_top_eV": 0.0, "conduction_band_bottom_eV": 0.13}, "HSE06": {"valence_band_top_eV": -0.16, "conduction_band_bottom_eV": 0.26}}, "host_static_permittivity_in_HSE06_principal_values": [14.7, 14.7, 14.7], "r²SCAN+rVV10": {"moments_and_shares": "within VASP's atomic spheres", "nearest_atoms_of_the_replaced_atom_Å": {"As": [2.63, 2.63, 2.64, 2.64]}, "by_charge": {"0": {"nearest_atoms_Å": {"As": [3.0, 3.05, 3.19, 3.21, 3.52, 3.54], "In": [3.54, 3.55, 3.73, 3.74]}, "guest_off_its_site_Å": 1.47, "largest_move_of_a_host_atom_Å": 1.3, "the_cell's_moment_μB": 0, "highest_filled_orbital": {"eV": -0.19, "percent_on_the_guest": 0}, "lowest_empty_orbital": {"eV": 1.18, "percent_on_the_guest": 2}}}}, "HSE06": {"moments_and_shares": "Hirshfeld's and Voronoi's, in our DFT code", "nearest_atoms_of_the_replaced_atom_Å": {"As": [2.63, 2.63, 2.64, 2.64]}, "by_charge": {"0": {"nearest_atoms_Å": {"As": [2.99, 3.06, 3.19, 3.2, 3.55, 3.57], "In": [3.55, 3.55]}, "guest_off_its_site_Å": 1.44, "largest_move_of_a_host_atom_Å": 1.31, "the_cell's_moment_μB": 0, "highest_filled_orbital": {"eV": -0.25, "percent_on_the_guest": 0}, "lowest_empty_orbital": {"eV": 1.55, "percent_on_the_guest": 4}}}}, "DD-RSH-CAM": {"moments_and_shares": "Hirshfeld's and Voronoi's, in our DFT code", "nearest_atoms_of_the_replaced_atom_Å": {"As": [2.63, 2.63, 2.64, 2.64]}, "by_charge": {"0": {"nearest_atoms_Å": {"As": [2.98, 3.05, 3.17, 3.18, 3.53, 3.55], "In": [3.54, 3.55]}, "guest_off_its_site_Å": 1.45, "largest_move_of_a_host_atom_Å": 1.3, "the_cell's_moment_μB": 0, "highest_filled_orbital": {"eV": -0.24, "percent_on_the_guest": 0}, "lowest_empty_orbital": {"eV": 1.59, "percent_on_the_guest": 4}}}}}, "structure": {"host": {"relaxed_in": "r²SCAN+rVV10", "relaxed_by": "our DFT code", "cell": {"a": 6.082}, "sites": [["In", "4a", 0, 0, 0], ["As", "4c", 0.25, 0.25, 0.25]], "starting_structure": "a measured one from the Crystallography Open Database"}, "defect_in_r²SCAN+rVV10": {"supercell_vectors_Å": [[9.123, 0.0, -9.123], [0.0, 9.123, -9.123], [9.123, 9.123, 0.0]], "the_16_nearest_atoms_from_the_guest_by_charge_Å": {"0": [["As", -2.13, 0.02, 2.11], ["As", 2.12, -0.44, -2.15], ["As", 0.96, 2.68, 1.44], ["As", -1.46, 2.67, -1.0], ["As", 1.2, -2.87, 1.64], ["As", -1.67, -2.87, -1.22], ["In", 3.1, -1.71, 0.12], ["In", -0.14, -1.71, -3.11], ["In", -0.42, -1.52, 3.38], ["In", -3.39, -1.52, 0.4], ["In", 2.62, 1.54, 3.17], ["In", -3.2, 1.54, -2.65], ["In", 2.81, 2.01, -2.81], ["In", -0.25, -4.58, 0.23], ["As", 4.29, -0.04, 1.76], ["As", -1.78, -0.04, -4.31]]}}}, "notes": {"on all the methods": ["Charges from 0 to −2 were calculated, in a supercell of 54 atoms whose images lie 12.9 Å apart. There, at one mean-value k-point, away from Γ, VASP relaxed 27 defect structures with PBEsol, and then, with r²SCAN+rVV10, the best at each charge that the defect held. A relaxation stops, often at its first step in the second functional, once it is predicted to gain under 4 meV more in the first or 8 meV in the second (16 after its first step), and that gain is counted. One that runs out of steps may have up to 50 meV left. The size correction (after Kumagai and Oba) uses a static permittivity of 14.7, from our DFT code's perturbation theory with HSE06. Of the structures in PBEsol, 12 began from random distortions, at a charge of 0. Where PBEsol left other forms near the best there, the lowest few were relaxed in r²SCAN+rVV10 too. Last, six in PBEsol began from the best structure of a nearby charge. That stage found no clearly lower state that is counted. Since the first supercell's size can decide between close structures, two more of them, at a charge of 0, were relaxed in r²SCAN+rVV10 in a larger one too. No clearly lower state came of that.", "No run was made at a positive charge, since the search stops where PBEsol shows no level of the defect's own for more holes, so such a state isn't ruled out.", "This K has no valence electron left to give once the defect's charge is −2, so at 0 the further holes are on the host's atoms.", "At a charge of 0 the larger supercell changed the energy by far more than is usual, so the two cells may have relaxed to different structures, and the energies and levels there are less sure.", "Only the nearest neighbours are listed, so longer bonds may be left out.", "Every value leaves out spin–orbit coupling, which in r²SCAN+rVV10 narrows the host's gap by 0.11 eV (80%).", "The host was relaxed with its symmetry kept. On a coarser k-mesh that both codes took, VASP's gap with the supercell's PAW files differs from our DFT code's in HSE06 by −0.006 eV (−1.5%), and in DD-RSH-CAM by −0.042 eV (−7.8%). The conduction-band bottom is set by our DFT code's gap, so depths below it from VASP's cells would change by as much against VASP's own.", "DD-RSH-CAM's share of exact exchange comes from the electronic permittivity in HSE06, since r²SCAN nearly closes the gap, and wasn't made self-consistent. Fitted to the screening in the random-phase approximation on r²SCAN's bands, its inverse range is 1.17 Å⁻¹.", "Spin–orbit coupling closes the host's gap in r²SCAN, or nearly does, and may invert its bands, so that gap's change may understate how far the edges move.", "The search can still miss a lower structure. In 91 settled defects of a random sample, twelve further random starting structures at each charge that they held lowered the least energy at some Fermi level by over 0.1 eV in 11, in r²SCAN's first supercell. The median of those falls was 0.4 eV (17% of the gap), and the largest 1.9 eV. Counting unstable charges too, 27 of 424 states fell by over 0.1 eV. This record's values include no such further random structures.", "To scale any error here, 0.1 eV is 23% of this crystal's gap in HSE06. The tests and other runs of ours that the methods' notes cite mostly used earlier builds of the programs."], "on r²SCAN+rVV10": ["Aligned by the mean electrostatic potential, HSE06's valence-band top lies 0.16 eV below r²SCAN+rVV10's, and its conduction-band bottom 0.14 eV above r²SCAN+rVV10's, whose gap is 0.13 eV with the supercell's settings. Unless it is said below, a deep level stays put while those edges move, so its depth changes by that edge's shift.", "With r²SCAN+rVV10, VASP also relaxed the states that are stable or nearly so in a larger supercell, of 128 atoms whose images lie 17.2 Å apart, and corrected them likewise. That changed their energies by +0.72 eV at 0. In that cell they and the perfect crystal were last relaxed with four k-points in place of one, which by itself changed their energies by up to 0.15 eV. The results include those changes, while the structures are the first cell's. Any other charge takes the change of the nearest one that was repeated. Counting from the valence-band top, the first cell alone gave no level in the gap. A still larger cell might move the formation energy by up to as much again, either way.", "The defect is neutral at every Fermi level, with no level in the gap.", "At a charge of 0, it has 6 As at 3.00 to 3.54 Å and 2 In at 3.54 Å, where In had 4 As at 2.63 Å, and lies 1.5 Å off the site, and one As atom has moved 1.3 Å away from the defect's site, and two As have formed a bond of 2.57 Å.", "The supercell's shape and volume were held, and the strain around this K reaches its images, so the formation energies may be too high or too low.", "The chemical potentials rest on energies at 0 K in r²SCAN+rVV10, by our DFT code, of the elements, the host and any competing phases, each relaxed within its symmetry and searched for lower magnetic states in small cells. Those phases were picked from lists of known and predicted crystals by earlier calculations and learned potentials' estimates, so one may have been missed. Unmeasured cells that seem to be only the host with a little of the guest weren't counted.", "The potentials depend on a compound of which our lists have no measured structure. If it isn't really so stable, the defect would usually cost less."], "on HSE06": ["Our DFT code then relaxed the perfect cell and three of the defect's structures in HSE06, on the same lattice but without dispersion forces. The perfect cell's atoms hardly moved. The valence-band top is the perfect cell's highest level, moved by HSE06's step from its k-point to the true top, and the gap of 0.4 eV is HSE06's by our DFT code.", "At each structure's end our DFT code searched for a lower electronic state, with the net spin free. The atoms were held in that search, so it can miss a state that is lower only once they have moved. For the states that count it found none more than 0.03 eV lower.", "With r²SCAN+rVV10, VASP also relaxed the states that are stable or nearly so in a larger supercell, of 128 atoms whose images lie 17.2 Å apart, and corrected them likewise. That changed their energies by +0.72 eV at 0. In that cell they and the perfect crystal were last relaxed with four k-points in place of one, which by itself changed their energies by up to 0.15 eV. HSE06 wasn't run in that cell, and its energies at those charges are given the same changes. Any other charge takes the change of the nearest one that was repeated.", "The defect is neutral at every Fermi level, with no level found in the gap. No positive state was found to be stable in the gap. No negative state was found to be stable in the gap.", "Counting from the valence-band top, the study from r²SCAN+rVV10's energies, in the same gap, has no level in the gap.", "At a charge of 0, it has 6 As at 2.99 to 3.57 Å and 2 In at 3.55 Å, where In had 4 As at 2.63 Å, and lies 1.4 Å off the site, and one As atom has moved 1.3 Å away from the defect's site, and two As have formed a bond of 2.56 Å.", "The defect's own relaxation in HSE06 gained 0.02 eV at 0, 0.04 eV at −1 and 0.03 eV at −2."], "on DD-RSH-CAM": ["Our DFT code then relaxed the perfect cell and three of the defect's structures in DD-RSH-CAM, on the same lattice but without dispersion forces. The perfect cell's atoms hardly moved. The valence-band top is the perfect cell's highest level, moved by DD-RSH-CAM's step from its k-point to the true top, and the gap of 0.5 eV is DD-RSH-CAM's by our DFT code. DD-RSH-CAM's share of exact exchange falls from 100% at short range to 8% at long range, which is the inverse of the crystal's electronic permittivity, and is half way between at 0.4 Å.", "At each structure's end our DFT code searched for a lower electronic state, with the net spin free. The atoms were held in that search, so it can miss a state that is lower only once they have moved. For the states that count it found none more than 0.03 eV lower.", "With r²SCAN+rVV10, VASP also relaxed the states that are stable or nearly so in a larger supercell, of 128 atoms whose images lie 17.2 Å apart, and corrected them likewise. That changed their energies by +0.72 eV at 0. In that cell they and the perfect crystal were last relaxed with four k-points in place of one, which by itself changed their energies by up to 0.15 eV. DD-RSH-CAM wasn't run in that cell, and its energies at those charges are given the same changes. Any other charge takes the change of the nearest one that was repeated.", "The defect is neutral at every Fermi level, with no level found in the gap. No positive state was found to be stable in the gap. No negative state was found to be stable in the gap.", "Counting from the valence-band top, the study from r²SCAN+rVV10's energies, in HSE06's gap of 0.4 eV, has no level in the gap.", "At a charge of 0, it has 6 As at 2.98 to 3.55 Å and 2 In at 3.55 Å, where In had 4 As at 2.63 Å, and lies 1.4 Å off the site, and one As atom has moved 1.3 Å away from the defect's site, and two As have formed a bond of 2.56 Å.", "The defect's own relaxation in DD-RSH-CAM gained 0.01 eV at 0, 0.02 eV at −1 and 0.02 eV at −2."]}, "run_times": ["HSE06 single point, with a search for lower states, in our DFT code (54 atoms): 255 s on 8 vCPUs (AMD EPYC).", "HSE06 relaxation, with a search for lower states, in our DFT code (54 atoms): 146 s on 8 vCPUs (AMD EPYC).", "HSE06 band edges of the host in our DFT code (2 atoms): 5 s on 16 vCPUs (AMD EPYC).", "HSE06 relaxation, with a search for lower states, in our DFT code, 3 runs (54 atoms): 12 to 16 s each on one H200.", "DD-RSH-CAM single point, with a search for lower states, in our DFT code (54 atoms): 230 s on 8 vCPUs (AMD EPYC).", "DD-RSH-CAM relaxation, with a search for lower states, in our DFT code (54 atoms): 110 s on 8 vCPUs (AMD EPYC).", "DD-RSH-CAM band edges of the host in our DFT code (2 atoms): 8 s on 16 vCPUs (AMD EPYC).", "DD-RSH-CAM relaxation, with a search for lower states, in our DFT code, 3 runs (54 atoms): 18 to 27 s each on one H200.", "HSE06 single point of a reference in our DFT code, 2 runs (1 atoms): 9 to 15 s each on 8 vCPUs (AMD EPYC).", "r²SCAN+rVV10 single point, with a search for lower states, in our DFT code, 2 runs (54 atoms): 43 to 44 s each on 8 vCPUs (AMD EPYC).", "r²SCAN+rVV10 single point of a reference in our DFT code, 2 runs (1 atoms): 3 to 4 s each on 8 vCPUs (AMD EPYC)."]}